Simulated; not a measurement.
{"formula": "Fe2CoPd3", "space_group": "Cmmm", "property": "magnetic ground state among collinear orders", "method": {"name": "r²SCAN", "program": "dft", "known_error": "On metals of V to Ni other than oxides and halides in our tests, it told rightly whether a magnet has a net moment or is an antiferromagnet in 82 of 96, made strong magnets' net moments 14% too large on average, and gave moments to 13 of 22 that have no magnetic order. Its competing phases and elements may have used any of our builds. Put on one zero, their energies agreed within 0.13 meV per atom in nine of ten, but about one magnetic run in fifty ended in another state."}, "notes": ["The moments are spins alone, and a site's is that within a sphere whose radius is about 0.4 of its atom's shortest bond.", "A label such as Pd1 counts that element's sites, in the structure's order.", "Moments that are too large can reverse the polarisation's sign, as they do in iron.", "r²SCAN puts the magnetic metals Cr, Fe and Co too low in energy beside many of their compounds, so one that has been made can seem unstable, most of all where that element is among its competing phases.", "In our tests r²SCAN made most magnetic metals' net moments too large, a few by over half. A weak moment can be several times too large, and even a large one may not be real."], "caution": "Some of these results are doubtful; see the notes after them.", "structure": {"cell": {"a": 3.771, "b": 11.561, "c": 3.728}, "sites": [["Fe", "4i", 0, 0.3391, 0], ["Co", "2a", 0, 0, 0], ["Pd", "2c", 0.5, 0, 0.5], ["Pd", "4j", 0, 0.1669, 0.5]], "relaxed_in": "r²SCAN", "starting_structure": "a calculated one from the Alexandria database"}, "values": {"magnetic_order": "ferromagnetic", "kind_of_order_is_decided_in_this_method": true, "net_moment_μB_per_formula_unit": 9.57, "magnetisation_T": 1.37, "site_moments_μB": {"Fe": 3.35, "Co": 2.13, "Pd1": 0.41, "Pd2": 0.38}, "spin_polarisation_at_fermi_level_percent": -63, "list_of_orders": [{"order": "parallel spins", "energy_meV_per_magnetic_atom": 0}, {"order": "spins opposed in none of the Co–Fe pairs at 2.65 Å, none of the Fe–Fe pairs at 2.79 Å and 1/3 at 3.73 Å", "energy_meV_per_magnetic_atom": 48}, {"order": "spins opposed in none of the Co–Fe pairs at 2.65 Å, none of the Fe–Fe pairs at 2.79 Å and 2/3 at 3.73 Å", "energy_meV_per_magnetic_atom": 88}, {"order": "spins opposed in all of the Co–Fe pairs at 2.65 Å, all of the Fe–Fe pairs at 2.79 Å and 2/3 at 3.73 Å", "energy_meV_per_magnetic_atom": 189}, {"order": "Co opposed to Fe (spins opposed in all of the Co–Fe pairs at 2.65 Å, none of the Fe–Fe pairs at 2.79 Å and none at 3.73 Å) (1.6 μB on Co)", "energy_meV_per_magnetic_atom": 213}]}, "ground_state": {"method": "r²SCAN", "program": "dft", "energy_above_hull_meV_per_atom": 93}, "notes_on_the_results": {"notes": ["By their coarse meshes of k-points, the list's energies can be several meV off.", "The polarisation is averaged over about 0.1 eV, and is negative since it favours the minority spin.", "This is the lowest state found from 16 collinear starts. The list's distances and energies, per Fe or Co atom, are from rougher runs with fewer k-points, on the structure relaxed from parallel spins. With the two compared states relaxed and with the full k-points, the best other state of short period (spins opposed in none of the Co–Fe pairs at 2.65 Å, none of Fe–Fe at 2.79 Å and 2/3 at 3.73 Å) lies 64 meV per Fe or Co atom higher. An order that turns over less often, as with two layers up and two down, or unevenly, as with one spin in four, lies closer to parallel spins, at +43 meV per Fe or Co atom with the full k-points, but isn't counted as the best other state. The list leaves out further states, from +93 up.", "The best other state, which lay at +88 meV per Fe or Co atom in the rougher runs, has relaxed into a structure that differs from the ground state's by a strain of up to 4.1%. A start with parallel spins that is relaxed from there reaches no clearly lower form."]}}